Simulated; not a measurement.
{"formula": "NaPdPu2S4", "space_group": "Cmcm", "property": "Bader charges", "method": {"name": "r²SCAN, with Bader's analysis of the density", "program": "our DFT code", "known_error": "In our tests on over 100 crystals, our DFT code's and VASP's mean charges of an element differed by 0.01 e in the median, and by about 0.3 e at most, in perchlorates, where our DFT code's match a calculation with all the electrons."}, "notes": ["Sites are numbered by element in the order of the structure's list, and are given only where an element's atoms differ by 0.05 e or more.", "A Bader charge is not an oxidation state: in a salt it's usually smaller, and in an alloy it also counts how the atoms share the space.", "Our own script averages the atoms' charges, and gives any maximum of the density on a bond between two like atoms of a non-metal or metalloid to those atoms.", "Electrons between the atoms, as in an electride, count as an atom's unless the density has a maximum there.", "The values leave out spin–orbit coupling.", "The remaining notes are on the crystal's structure and ground state.", "A partly filled 5f shell has several states in r²SCAN, and a calculation can end in one that is up to 0.1 eV per atom above the lowest, with another gap and another ranking of the magnetic orders. In our tests, r²SCAN's volumes for metals with moments on plutonium ran from 6% too small to 10% too large.", "The ground state's moments on plutonium are the spins alone, without the orbital moments that spin–orbit coupling brings. The real moments on plutonium, and their order, may be quite different, and in many such metals they vanish.", "DFT can miss strong correlation in the 5f bands of plutonium, so the real states at the Fermi level may be quite different.", "r²SCAN can give a metal moments that are too large, or that the real one lacks, and can choose the wrong order."], "structure": {"cell": {"a": 3.952, "b": 13.382, "c": 13.798}, "sites": [["Na", "4c", 0, 0.1161, 0.25], ["Pd", "4c", 0, 0.8442, 0.25], ["Pu", "8f", 0, 0.367, 0.0672], ["S", "4a", 0, 0, 0], ["S", "4c", 0, 0.4503, 0.25], ["S", "8f", 0, 0.2705, 0.6105]], "relaxed_in": "r²SCAN", "starting_structure": "a calculated one from the Alexandria database"}, "values": {"mean_charges_e": {"Na": 0.89, "Pd": 0.0, "Pu": 1.81, "S": -1.13}, "charges_of_unlike_sites_e": {"S1": -1.25, "S2": -0.97, "S3": -1.14}, "mean_basin_volumes_Å3": {"Na": 10.5, "Pd": 19.5, "Pu": 19.6, "S": 28.3}}, "ground_state": {"method": "r²SCAN", "program": "our DFT code", "energy_above_hull_meV_per_atom": 78, "magnetic_order": "ferrimagnetic"}, "run_times": {"this_property": ["Our DFT code, r²SCAN single point with Bader charges (16 atoms, 324 k-points, spin-polarised): 4.1 min on 16 vCPUs (Intel Xeon)."]}}